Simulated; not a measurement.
{"formula": "C3H5N7O7", "space_group": "Pc", "property": "Bader charges", "method": {"name": "r²SCAN+rVV10, with Bader's analysis of the density", "program": "our DFT code", "known_error": "In our tests on over 100 crystals, our DFT code's and VASP's mean charges of an element differed by 0.01 e in the median, and by about 0.3 e at most, in perchlorates, where our DFT code's match a calculation with all the electrons."}, "notes": ["Sites are numbered by element in the order of the structure's list, and are given only where an element's atoms differ by 0.05 e or more.", "A Bader charge is not an oxidation state: in a salt it's usually smaller, and in an alloy it also counts how the atoms share the space.", "Our own script averages the atoms' charges, and gives any maximum of the density on a bond between two like atoms of a non-metal or metalloid to those atoms.", "The remaining notes are on the crystal's structure and ground state.", "In a crystal of molecules, the gap in r²SCAN+rVV10 was typically 35 to 45% narrower than by G₀W₀ in our tests."], "values": {"mean_charges_e": {"C": 0.91, "H": 0.48, "O": -0.55, "N": -0.19}, "charges_of_unlike_sites_e": {"C1": 0.53, "C2": 0.89, "C3": 1.32, "H1": 0.52, "H2": 0.51, "H3": 0.64, "H4": 0.23, "H5": 0.51, "O1": -0.52, "O2": -0.49, "O3": -0.51, "O4": -0.56, "O5": -0.54, "O6": -0.47, "O7": -0.75, "N1": 0.28, "N2": -0.91, "N3": 0.21, "N4": -0.6, "N5": -0.03, "N6": -0.61, "N7": 0.34}, "mean_basin_volumes_Å3": {"C": 8.0, "H": 2.7, "O": 15.0, "N": 9.4}}, "structure": {"cell": {"a": 4.901, "b": 9.988, "c": 9.595, "beta": 116.02}, "sites": [["C", "2a", 0, 0.0049, 0], ["C", "2a", 0.118, 0.1319, 0.031], ["C", "2a", 0.2644, 0.212, 0.5745], ["H", "2a", 0.5634, 0.5025, 0.1853], ["H", "2a", 0.5871, 0.426, 0.3491], ["H", "2a", 0.6506, 0.2716, 0.1969], ["H", "2a", 0.7737, 0.0347, 0.4394], ["H", "2a", 0.8867, 0.4911, 0.8522], ["O", "2a", 0.0101, 0.2047, 0.7188], ["O", "2a", 0.1243, 0.3576, 0.0109], ["O", "2a", 0.1366, 0.4012, 0.6684], ["O", "2a", 0.4323, 0.3983, 0.4959], ["O", "2a", 0.4609, 0.2034, 0.4031], ["O", "2a", 0.6893, 0.2549, 0.9107], ["O", "2a", 0.8221, 0.3355, 0.2463], ["N", "2a", 0.1333, 0.2777, 0.6585], ["N", "2a", 0.2477, 0.0728, 0.5686], ["N", "2a", 0.3902, 0.274, 0.4894], ["N", "2a", 0.4227, 0.1265, 0.1138], ["N", "2a", 0.5061, 0.0034, 0.1399], ["N", "2a", 0.7032, 0.4502, 0.2841], ["N", "2a", 0.9663, 0.2562, 0.9817]], "relaxed_in": "r²SCAN+rVV10", "starting_structure": "a measured one from the Crystallography Open Database"}, "ground_state": {"method": "r²SCAN+rVV10", "program": "our DFT code", "energy_above_hull_meV_per_atom": 700, "magnetic_order": "none"}, "run_times": {"this_property": ["Our DFT code, r²SCAN+rVV10 single point with Bader charges (44 atoms, 96 k-points): 30 s on 16 vCPUs (AMD EPYC)."]}}